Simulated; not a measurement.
{"formula": "Zr2AuAl", "space_group": "P4/mmm", "property": "orbital make-up of the electronic states", "method": {"name": "r²SCAN, with Löwdin's projections of the states", "program": "our DFT code", "known_error": "In our tests on 61 crystals, our DFT code and VASP agreed within 0.05 eV on a centre and 1 point on a share nine times in ten, but another choice of orbitals often changes a share by 10 to 60% of itself, and typically moves a centre by 0.1 eV, or by 0.3 for an early metal's d and 0.7 for a metal's p."}, "notes": ["Our DFT code projects the states on free atoms' orbitals, made orthogonal by Löwdin's method, and our own script averages over energy, so counts and shares are approximate.", "A shell's centre is the mean energy of the middle 80% of its filled states, over all its element's atoms, and its marks are the means around their 10% and 90% points. Its count includes its share of the bonds, so a formally empty shell has one too.", "Energies are from the Fermi level, and states are counted down to −12 eV, or −17 for Zr 4d and Al 3p. A shell may have gaps between its marks, so its centre is a mean and needn't be a level. Weight in a distant band can pull a mark far out, and the centre too.", "Densities of states are of both spins, and are converged to about 5%, except beside narrow peaks and in dips. Those at the Fermi level are averaged over about 0.1 eV, so beside a steep edge they take in its tail.", "The rest of the states lies in shells that aren't named, such as most elements' outer s, or in no orbital, as between the atoms. Most metals' empty p shells aren't projected on, so their neighbours' counts and shares take in part of that weight.", "These states are calculated without spin–orbit coupling, which would split Au 5d."], "values": {"filled_shells": {"Zr 4d": {"electrons_per_atom": 3.2, "centre_eV": -1.92, "lower_mark_eV": -5.5, "upper_mark_eV": -0.3}, "Au 5d": {"electrons_per_atom": 9.5, "centre_eV": -5.13, "lower_mark_eV": -6.0, "upper_mark_eV": -3.5}, "Al 3p": {"electrons_per_atom": 2.3, "centre_eV": -2.66, "lower_mark_eV": -6.0, "upper_mark_eV": -1.0}}, "states_at_the_fermi_level_per_eV_per_atom": 0.82, "mean_states_per_eV_per_atom_in_ranges_from_the_fermi_level": {"−1.5 to 0 eV": 0.75, "−0.3 to 0 eV": 0.63, "0 to 0.3 eV": 0.84, "0 to 1.5 eV": 0.63}, "shares_at_the_fermi_level_percent": {"Zr 4d": 79, "Al 3p": 6, "Au 5d": 3, "the rest": 12}, "states_at_the_fermi_level_per_eV_per_atom_of_its_element": {"Zr 4d": 1.3, "Au 5d": 0.11, "Al 3p": 0.19}}, "structure": {"cell": {"a": 3.071, "c": 8.182}, "sites": [["Zr", "2g", 0, 0, 0.2512], ["Au", "1c", 0.5, 0.5, 0], ["Al", "1d", 0.5, 0.5, 0.5]], "relaxed_in": "r²SCAN", "starting_structure": "a calculated one from the Alexandria database"}, "ground_state": {"method": "r²SCAN", "program": "our DFT code", "energy_above_hull_meV_per_atom": 54, "magnetic_order": "none"}, "notes_on_the_results": {"notes": ["Within 1.5 eV of the Fermi level the density of states, per eV and atom and averaged over about 0.1 eV, is highest (1.18) at −1.00 eV. It stays above half of that from −1.28 to −0.38 eV. Within 1.5 eV of the Fermi level it is lowest (0.35) at the lower end of that range."]}, "run_times": {"this_property": ["Our DFT code, r²SCAN single point with density of states (4 atoms, 720 k-points, 3,528-point k-mesh for the density of states): 21 s on 4 vCPUs (AMD EPYC)."]}}